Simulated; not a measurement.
{"formula": "Ca2(CN2)F2", "space_group": "P-3m1", "property": "orbital make-up of the electronic states", "method": {"name": "r²SCAN, with Löwdin's projections of the states", "program": "our DFT code", "known_error": "In our tests on 61 crystals, our DFT code and VASP agreed within 0.05 eV on a centre and 1 point on a share nine times in ten, but another choice of orbitals often changes a share by 10 to 60% of itself, and typically moves a centre by 0.1 eV, or by 0.3 for an early metal's d and 0.7 for a metal's p."}, "notes": ["Our DFT code projects the states on free atoms' orbitals, made orthogonal by Löwdin's method, and our own script averages over energy, so counts and shares are approximate.", "A shell's centre is the mean energy of the middle 80% of its filled states, over all its element's atoms, and its marks are the means around their 10% and 90% points. Its count includes its share of the bonds, so a formally empty shell has one too.", "What a shell has below the lowest energy that is counted, as in the 2s bands of N, O and F, is left out, so its count can be short.", "Energies are from the valence-band top, and states are counted down to −12 eV. A shell may have gaps between its marks, so its centre is a mean and needn't be a level. Weight in a distant band can pull a mark far out, and the centre too.", "The shares of the highest filled and the lowest empty state are means over any states that are degenerate with them. Those within 0.3 eV can differ, since a flatter band nearby can outweigh that state.", "The empty d shell of Ca is projected on for the shares, and not for the counts.", "The d shell of Ca is wide enough to take in part of the neighbours' states, so its weight in the filled states can be too high.", "The remaining notes are on the crystal's structure and ground state.", "The gap in r²SCAN is typically 20 to 30% too narrow, by our tests."], "caution": "Some of these results are doubtful; see the notes after them.", "structure": {"cell": {"a": 3.751, "c": 8.11}, "sites": [["Ca", "2d", "1/3", "2/3", 0.3005], ["C", "1a", 0, 0, 0], ["N", "2c", 0, 0, 0.1514], ["F", "2d", "1/3", "2/3", 0.5953]], "relaxed_in": "r²SCAN", "starting_structure": "a calculated one, made by putting other elements into a structure from the Materials Project or the Crystallography Open Database and relaxing it with the learned potential PET-OMat"}, "values": {"filled_shells": {"C 2p": {"electrons_per_atom": 1.9, "centre_eV": -4.18, "lower_mark_eV": -4.8, "upper_mark_eV": -3.7}, "N 2p": {"electrons_per_atom": 4.2, "centre_eV": -2.53, "lower_mark_eV": -5.2, "upper_mark_eV": -0.1}, "F 2p": {"electrons_per_atom": 5.8, "centre_eV": -4.27, "lower_mark_eV": -5.1, "upper_mark_eV": -3.5}}, "shares_within_0.3_eV_of_the_valence_band_top_percent": {"N 2p": 90, "Ca 3d": 7, "F 2p": 1, "the rest": 2}, "shares_within_0.3_eV_of_the_conduction_band_bottom_percent": {"Ca 3d": 18, "F 2p": 1, "the rest": 80}, "shares_of_the_highest_filled_state_percent": {"N 2p": 90, "Ca 3d": 6, "F 2p": 2, "the rest": 1}, "shares_of_the_lowest_empty_state_percent": {"Ca 3d": 15, "F 2p": 1, "the rest": 84}}, "ground_state": {"method": "r²SCAN", "program": "our DFT code", "energy_above_hull_meV_per_atom": 11, "magnetic_order": "none"}, "notes_on_the_results": {"notes": ["The rest of the states lies in shells that aren't named, such as most elements' outer s, or in no orbital, as between the atoms. At the conduction-band bottom it is so large that the named shells are a poor description. Most metals' empty p shells aren't projected on, so their neighbours' counts and shares take in part of that weight."]}, "run_times": {"this_property": ["Our DFT code, r²SCAN single point with density of states, 2 runs (7 atoms, 192 k-points, 2,023-point k-mesh for the density of states): 13 to 14 s each on 4 vCPUs (AMD EPYC).", "Of these, the runs added for the analysis of the shells (methods run: r²SCAN) used 56 vCPU-seconds.", "Of these, the runs added for the analysis of the band edges (methods run: r²SCAN) used 52 vCPU-seconds.", "A calculation may also rest on runs that weren't added for it."]}}